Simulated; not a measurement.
{"formula": "K3NaSn3Se8", "space_group": "P4/nbm", "property": "electronic permittivity and Born charges", "method": {"name": "HSE06 perturbation theory, with the ions held, on the structure from r²SCAN+rVV10", "program": "dft", "known_error": "In our tests of HSE06 on 19 crystals without moments, the electronic permittivity was typically 2% from the measured one, and at worst 35% too low."}, "notes": ["Those differ slightly, which adds to the error of any difference between the runs, and can by itself fail a check.", "The indices and the reflectance, at normal incidence, hold well below the gap and above the vibrations, and the polarisability is by Clausius and Mossotti's relation. A single permittivity is a mean over directions, and the single index and the reflectance follow from the mean electronic permittivity. The principal indices are listed lowest first, and the birefringence is their spread.", "Tensors have x along a and y in the plane of a and b, and a Born tensor is that of the atom at its site's listed position, with a row for each direction of the field. An element's sites are numbered in the structure's order.", "The structure's stability wasn't tested in HSE06.", "The values leave out spin–orbit coupling.", "The remaining notes are on the crystal's structure and ground state.", "The gap in r²SCAN+rVV10 is typically 20 to 30% too narrow, by our tests."], "caution": "Some of these results are doubtful; see the notes after them.", "values": {"electronic_permittivity": 5.04, "refractive_index": 2.24, "principal_refractive_indices": [2.181, 2.181, 2.367], "birefringence": 0.186, "reflectance_below_the_gap": 0.147, "electronic_polarisability_Å3_per_formula_unit": 61.6, "electronic_permittivity_tensor": [[4.76, 0, 0], [0, 4.76, 0], [0, 0, 5.6]], "born_charges_e": [{"site": "K1", "mean": 1.5, "tensor": [[1.27, 0, 0], [0, 1.27, 0], [0, 0, 1.95]]}, {"site": "K2", "mean": 1.14, "tensor": [[1.35, 0.1, 0], [-0.1, 1.35, 0], [0, 0, 0.7]]}, {"site": "Na", "mean": 1.26, "tensor": [[0.89, 0, 0], [0, 0.89, 0], [0, 0, 2.0]]}, {"site": "Sn1", "mean": 2.39, "tensor": [[1.88, 0, 0], [0, 1.88, 0], [0, 0, 3.4]]}, {"site": "Sn2", "mean": 2.77, "tensor": [[2.73, 0.26, 0], [0.26, 2.73, 0], [0, 0, 2.87]]}, {"site": "Se1", "mean": -1.88, "tensor": [[-1.81, 0.39, -0.08], [0.39, -1.81, 0.08], [-0.2, 0.2, -2.01]]}, {"site": "Se2", "mean": -1.36, "tensor": [[-1.24, 0.14, -0.32], [0.14, -1.24, 0.32], [-0.21, 0.21, -1.62]]}]}, "structure": {"origin_choice": 2, "cell": {"a": 8.1, "c": 13.712}, "sites": [["K", "2a", 0.25, 0.25, 0], ["K", "4g", 0.25, 0.25, 0.2743], ["Na", "2c", 0.75, 0.25, 0], ["Sn", "2d", 0.75, 0.25, 0.5], ["Sn", "4h", 0.75, 0.25, 0.2445], ["Se", "8m", 0.0671, 0.9329, 0.145], ["Se", "8m", 0.0837, 0.9163, 0.6232]], "relaxed_in": "r²SCAN+rVV10", "starting_structure": "a measured one from the Crystallography Open Database"}, "ground_state": {"method": "r²SCAN+rVV10", "program": "dft", "energy_above_hull_meV_per_atom": 0, "magnetic_order": "none"}, "notes_on_the_results": {"notes": ["The field's k-mesh was a little too coarse. So HSE06's response is corrected by two thirds of the change that r²SCAN shows from that mesh to a converged one, since HSE06's electronic permittivity changed by about that share in our tests. Uncorrected, the mean electronic permittivity is 4.92."]}, "run_times": {"this_property": ["HSE06 single point (30 atoms, 8 k-points): 69 s on 16 vCPUs (Intel Xeon).", "HSE06 DFPT permittivity and Born charges with their ground state (30 atoms, 8 k-points): 33 min on 32 vCPUs (Intel Xeon).", "r²SCAN DFPT permittivity and Born charges with their ground state (30 atoms, 8 k-points): 3.5 min on 16 vCPUs (AMD EPYC).", "r²SCAN DFPT permittivity and Born charges with their ground state (30 atoms, 16 k-points, further k-points of its own for the field's response): 78 s on 16 vCPUs (Intel Xeon).", "Together these used 19 vCPU-hours."]}}